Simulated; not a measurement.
{"film": "amorphous In–Ga–Zn oxide (In:Ga:Zn = 4:1:1)", "defect": "an oxygen vacancy", "method": "Plane-wave PAW DFT in VASP 6.6.1, with the potentials In_d, Ga_d_GW, Zn, O and H, at 450 eV, in a periodic amorphous cell of about 72 metal atoms, made self-consistent at the one k-point (¼, ¼, ¼). Each run begins with a rough one in PBEsol, which in a charged cell gives a BRMIX warning, as it starts from neutral atoms. Every run is a single point at a structure that r²SCAN relaxed in our DFT code, in a cell that a learned potential had quenched. A defect's structure is a minimum from a search about one site. It needn't be the lowest there, nor its charge the stable one. The cell has one defect for about 100 O, and a uniform background cancels any charge. Its O are matched to the perfect film's by the least movement, which also names any vacant site, and a distance from the defect is from the nearest of that site and its H. r²SCAN and LAK are meta-GGAs, and HSE06 is a screened hybrid. A shift is a core electron's binding energy, as XPS sees it, less its element's mean in the perfect cell. An initial-state shift has no hole, and is that of the depth of r²SCAN's 1s level, for the metals too. A shift with the hole comes from the cost in total energy of taking an electron from one atom's O 1s, In 3d, Ga 2p or Zn 2p shell and out of the cell, while the valence electrons relax, without spin, and the atoms and the other core electrons are held. That cost less the 1s level's depth is set against its mean over eight O, or two atoms of that metal, drawn at random from the perfect cell, and the difference is added to the initial-state shift. A defect's cell is aligned with the perfect one on the levels of the half of the atoms that lie furthest from the defect. The atoms described are any hydroxyl's O, the nearest metal to any H on metal and, where electrons are trapped, the nearby metal or pair of metals whose spheres gain most s electrons in r²SCAN. Beside an H, those must also match the metals that hold the electrons in our DFT code. If that leaves no O or no metal, the most changed one is added, which is that within 4 Å whose 1s level the defect moves most, up or down. In, Ga and Zn count as bonded to O within 2.65, 2.35 and 2.5 Å, and to H within 2.45, 2.2 and 2.25, and H to O within 1.3.", "film's_making": "The film is modelled by 7 cubic, periodic and stoichiometric cells of 174 atoms, with no surface and no hydrogen of their own. A learned potential cooled each from a melt, at 10 K/ps from 1,900 to 700 K, at no pressure. 1 more of this film's cells was dropped for beginning to crystallise. r²SCAN relaxed the cells to zero pressure, though a cube keeps a shear stress of about 1 GPa, and aged them: it put a vacancy (neutral, and +2) or a proton at each O, or a hydride beside each metal atom, relaxed, undid that and relaxed again, and kept any form that was over 0.04 eV lower with no O–O or metal–metal bond. A wider search can still find lower ones. A sputtered or ALD film isn't made so, and its structure may differ.", "known_errors": "An initial-state shift can have the wrong sign beside a defect: in our first 450 or so defects, r²SCAN's hole added 0.4 to 1.0 eV at a hydroxyl, and took 0.3 to 1.0 eV from a metal with trapped electrons, 0.2 ± 0.1 from a hydride's metal and 0.1 ± 0.2 from an O beside a vacancy. Beside a charged defect that was alone, with no free carriers, the shifts would be roughly 0.2 eV higher for each positive charge and lower for each negative one, which can be 100% of them, and that isn't added. The few drawn atoms leave the zero of the shifts with a hole unsure by about 0.04 eV, or 8% of a shift of 0.5 eV. In five defects' cells, a cutoff of 600 eV or four k-points moved r²SCAN's shifts by at most 0.01 eV, or 2% of their mean size. Between gases, such shifts were within about 5% of those of PySCF with all electrons, though each metal had only two or three gases. No larger cell was tried, and no second code has repeated a film.", "lab_check": "Against hydroxyls' measured O 1s shifts in eight crystalline hydroxides and oxyhydroxides, r²SCAN's were 14% (0.16 eV) off on average, mostly too small, which passes our bar of 25%. LAK's and HSE06's were 12% off. In amorphous InGaZnO₄, ZnGa₂O₄ and ZnAl₂O₄, seven separations of O 1s from a metal's line, less the same in that metal's own oxide, were 92% (0.23 eV) off in r²SCAN, which misses that bar, though the sources themselves scatter by 0.1 to 0.3 eV. The shifts of metal–metal bonds in GaSe and InSe had the right sign and were 33% too small, but are too few for a test. No shift at a vacancy or a hydride was checked.", "series": "XPS shifts: oxygen vacancies in amorphous In–Ga–Zn oxide (In:Ga:Zn = 4:1:1)", "cell": {"name": "cell 5, site 103", "atoms_with_no_defect": "In48 Ga12 Zn12 O102", "side_Å": 13.17, "film's_density_g/cm³": 6.37}, "charge": "0", "metals_about_the_vacant_site_in_the_perfect_film": "In4", "atoms_within_4_Å_of_the_defect_or_described_below,_by_their_numbers_in_this_cell,_xyz_in_Å": "the vacant site: 0.00 0.00 0.00; In 47: 0.60 1.50 -0.77; In 29: 1.53 -0.23 1.45; In 22: -1.60 -1.15 0.91; O 111: 1.98 -0.83 -1.57; O 140: 0.09 -1.70 2.10; O 100: -0.88 -2.58 -0.46; In 1: 0.29 -1.86 -2.13; O 102: -1.98 0.55 2.24; O 120: -0.77 3.00 0.13; O 92: 2.67 1.42 0.69; O 93: -1.01 1.82 -2.31; O 165: -3.15 0.01 -0.10; O 158: -1.18 -0.70 -2.98; O 106: 1.01 1.51 2.90; In 5: -2.69 0.58 -2.10; O 160: 2.56 -2.14 1.05; In 45: -2.53 2.20 1.01; O 87: 1.74 2.05 -2.48; In 0: 0.79 -3.51 0.90; Zn 71: 2.79 0.32 -2.84", "about_this_form": ["In r²SCAN this form's highest filled level lies 0.3 to 0.7 eV under the conduction edge. ", "The perfect film here is a lower form of the cell, to which the search for this defect led, though the drawn atoms are the first form's.", "The film doesn't go back once this defect is undone, so its changes include a lasting rearrangement."], "atoms": [{"line": "O 1s of atom 92", "is": "the most changed O within 4 Å", "neighbours_(and_how_many_O_each_metal_has)": "Zn at 1.93 Å (4 O), In at 2.11 Å (6 O), In at 2.15 Å (5 O), In at 2.53 Å (4 O)", "from_the_defect_Å": 3.1, "in_the_perfect_film": "Zn at 1.96 Å (4 O), In at 2.12 Å (5 O), In at 2.20 Å (6 O), In at 2.24 Å (5 O)", "moved_from_there_Å": 0.27, "initial-state_shift_in_r²SCAN_eV": 0.36, "of_which_the_change_from_the_perfect_film_eV": -0.57, "shift_with_the_hole_eV": {"r²SCAN": -0.01, "LAK": -0.04, "HSE06": -0.08}}, {"line": "In 3d of atom 47", "is": "a metal with a share of the trapped electrons", "neighbours": "O at 2.13, 2.23, 2.25 and 2.53 Å; nearest metal In at 2.96 Å", "from_the_defect_Å": 1.79, "in_the_perfect_film": "O at 2.06, 2.12, 2.14, 2.20 and 2.24 Å; nearest metal Zn at 3.17 Å", "moved_from_there_Å": 0.38, "s_electrons_gained_in_r²SCAN": 0.15, "initial-state_shift_in_r²SCAN_eV": 0.56, "of_which_the_change_from_the_perfect_film_eV": 0.06, "shift_with_the_hole_eV": {"r²SCAN": -0.25, "LAK": -0.24, "HSE06": -0.32}}, {"line": "In 3d of atom 29", "is": "a metal with a share of the trapped electrons", "neighbours": "O at 2.15, 2.16, 2.21, 2.21 and 2.32 Å; nearest metal In at 2.96 Å", "from_the_defect_Å": 2.12, "in_the_perfect_film": "O at 2.16, 2.18, 2.19, 2.20, 2.20 and 2.29 Å; nearest metal Ga at 3.06 Å", "moved_from_there_Å": 0.16, "s_electrons_gained_in_r²SCAN": 0.05, "initial-state_shift_in_r²SCAN_eV": 0.3, "of_which_the_change_from_the_perfect_film_eV": 0.09, "shift_with_the_hole_eV": {"r²SCAN": -0.24, "LAK": -0.27, "HSE06": -0.3}}], "other_atoms_within_4_Å": {"columns": "the atom (and its neighbours), its distance from the defect in Å, its initial-state shift in r²SCAN, and the change in that from the perfect film, in eV", "rows": ["In 22 (5 O, was 6 O) 2.17 0.24 0.40", "O 111 (In2Zn) 2.66 -0.04 0.15", "O 140 (In4) 2.70 0.14 0.21", "O 100 (In3Zn) 2.77 0.33 -0.05", "In 1 (5 O) 2.84 0.05 0.26", "O 102 (In4) 3.04 0.18 0.18", "O 120 (In3Zn) 3.10 0.16 -0.17", "O 93 (In4) 3.11 0.07 -0.13", "O 165 (In3Ga) 3.15 0.62 0.25", "O 158 (In4, was In3) 3.28 -0.10 0.02", "O 106 (In3Zn) 3.42 -0.26 -0.12", "In 5 (5 O) 3.46 0.38 0.02", "O 160 (In3Ga, was In2Ga) 3.50 -0.24 -0.03", "In 45 (6 O) 3.50 0.33 -0.02", "O 87 (In3Zn) 3.66 -0.28 -0.20", "In 0 (6 O, was 5 O) 3.70 0.40 0.11", "Zn 71 (4 O) 4.00 -0.05 0.00"]}, "initial-state_shifts_in_r²SCAN_of_the_cell's_101_O": {"mean_change_from_the_perfect_film_of_the_12_within_4_Å_eV": -0.04, "greatest_eV": {"here": 0.75, "at_the_same_sites_in_the_perfect_film": 0.93}, "number_over_+0.8_eV": {"here": 0, "at_the_same_sites_in_the_perfect_film": 1}}, "mean_seconds_for_one_hole_on_16_vCPUs,_with_the_last_two_starting_from_r²SCAN's_orbitals": {"the start in PBEsol": 305, "r²SCAN": 493, "LAK": 601, "HSE06": 2933}, "run_times": ["r²SCAN ground state, with core levels and field gradients, in VASP, 2 runs (173 to 174 atoms): 530 to 896 s each on 16 vCPUs (AMD EPYC).", "single points with a core hole in r²SCAN, then LAK, then HSE06, in VASP, 3 runs (173 atoms): 3,252 to 5,408 s each on 16 vCPUs (AMD EPYC, Intel Xeon).", "LAK ground state, with core levels and field gradients, in VASP (173 atoms): 782 s on 16 vCPUs (AMD EPYC).", "HSE06 ground state, with core levels and field gradients, in VASP (173 atoms): 3,964 s on 16 vCPUs (AMD EPYC)."]}